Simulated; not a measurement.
{"formula": "CaFeO2I", "space_group": "C2/m", "property": "magnetic ordering temperature, exchange couplings and magnons", "method": {"name": "r²SCAN linear response, with a classical Monte Carlo", "program": "The DFT code and UppASD 6.0.2"}, "notes": ["These values belong to the calculated collinear order, which may well not be the real one, and another order would have others.", "The spins are turned slightly, with all the electrons free to relax, and the energy is mapped on E = −Σ J e·e over pairs of unit vectors, so a positive J favours parallel spins.", "The response leaves out the U with which the crystal was relaxed.", "The model leaves out anisotropy, which can hold a collinear order against a small gain.", "The Curie–Weiss temperature is much rougher than an ordering temperature, and can have the wrong sign where couplings compete.", "A coupling's neighbours are the number of such pairs that an atom of its first site has, on average.", "With the same couplings, quantum spins S would have mean-field and Curie–Weiss temperatures (S + 1)/S times as large as these classical ones.", "An element's sites are numbered as they come in the structure.", "The values leave out spin–orbit coupling.", "The remaining notes are on the crystal's structure and ground state.", "In our tests on oxides, the gap in r²SCAN with a U missed measured ones by 0.5 eV on average, and was about as often too wide as too narrow.", "r²SCAN+U can choose the wrong magnetic order, or give one to a crystal that really has none."], "caution": "Some of these results are doubtful; see the notes after them.", "structure": {"cell": {"a": 9.971, "b": 3.955, "c": 10.973, "beta": 100.94}, "sites": [["Ca", "4i", 0.0919, 0, 0.2239], ["Fe", "4i", 0.3618, 0, 0.0001], ["O", "4i", 0.1769, 0, 0.036], ["O", "4i", 0.4802, 0, 0.8731], ["I", "4i", 0.1712, 0, 0.6522]], "relaxed_in": "r²SCAN+U (U = 2.5 eV on Fe)", "starting_structure": "a calculated one from the Open Quantum Materials Database"}, "values": {"neel_temperature_K": 46, "mean_field_temperature_K": 557, "curie_weiss_temperature_K": -538, "model_keeps_the_order": false, "magnon_bandwidth_meV": null, "mean_spins_with_what_they_induce_μB": {"Fe": 4.82}, "chief_couplings": [{"pair": "Fe–Fe", "distance_Å": 2.76, "neighbours": 1, "spins": "opposed", "J_meV": -42.0}, {"pair": "Fe–Fe", "distance_Å": 2.98, "neighbours": 1, "spins": "parallel", "J_meV": 5.3}, {"pair": "Fe–Fe", "distance_Å": 2.98, "neighbours": 1, "spins": "opposed", "J_meV": 3.9}, {"pair": "Fe–Fe", "distance_Å": 3.96, "neighbours": 2, "spins": "opposed", "J_meV": -51.8}, {"pair": "Fe–Fe", "distance_Å": 4.82, "neighbours": 2, "spins": "parallel", "J_meV": -1.0}]}, "ground_state": {"method": "r²SCAN+U", "program": "dft", "energy_above_hull_meV_per_atom": 28, "magnetic_order": "antiferromagnetic"}, "notes_on_the_results": {"notes": ["In this calculation it is an insulator. The moment on O1 (0.14 μB) counts as induced, and not as a spin. Induced moments are by Hirshfeld's partitioning.", "All of one atom's couplings add up to: Fe +145 meV. In such a sum each counts as positive where it favours this order. The model fades them out between 7 and 14 Å, and each sum is of the faded ones, though the chief couplings are given whole. In the model, parallel spins lie 141 meV per spin above this order, with the structure held.", "Cooled in UppASD, the model ends in a spiral or canted state, 0.25 meV per spin below this order. That gain is 0.4% of the cooled state's energy. In that state the Fe–Fe pairs at 2.98 Å that are opposed in this order have a mean cosine of 0.00, and the Fe–Fe pairs at 2.98 Å that are parallel in this order have a mean cosine of +0.06.", "In a classical Monte Carlo (UppASD) the cooled state orders at 46 K, against 557 K in mean field. That state isn't the collinear order that was calculated, but is nearly level with it and has no net moment either, so its temperatures are taken for the crystal's. In one direction its order has next to no stiffness, since its layers or chains are hardly coupled or since couplings cancel, and a lone layer or chain of such spins never quite orders. So the Monte Carlo's figure is only an estimate: the temperature at which the order spreads across the finite sample that was simulated, or across one of its layers. Whether and where the real crystal orders would depend on its anisotropy and on quantum fluctuations, which are left out.", "The response is on a k-mesh of 56 points, with a smearing of 0.05 eV.", "For Cr, Mn, Fe and Ni, r²SCAN's couplings are usually too strong (judging by Alaei et al., arXiv:2504.15764). Classical spins order too low, which partly hides that in the temperature.", "The remaining notes are on the crystal's structure and ground state.", "The crystal's relaxation moved far from the starting structure."]}, "run_times": {"this_property": ["r²SCAN single point (20 atoms, 40 k-points, spin-polarised, light settings): 19 s on 16 vCPUs (Intel Xeon).", "r²SCAN single point with exchange couplings (20 atoms, 56 k-points, spin-polarised): 3.4 min on 16 vCPUs (Intel Xeon).", "UppASD, classical Heisenberg Monte Carlo temperature scan with the model's ground state and spin waves (4 spins and 226 couplings per cell, supercells of some thousands of spins): 5.8 min on 2 vCPUs (AMD EPYC).", "UppASD, classical Heisenberg Monte Carlo temperature scan with the model's ground state and spin waves, repeated with runs 16 times as long (4 spins and 226 couplings per cell, supercells of some thousands of spins): 29 min on 4 vCPUs (AMD EPYC).", "Together these used 3.1 vCPU-hours."]}}